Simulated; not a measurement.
{"formula": "MgRh2Bi2", "space_group": "Pmmn", "property": "magnetic ground state among collinear orders", "method": {"name": "r²SCAN", "program": "dft", "known_error": "On metals with no moment on V to Ni or in an f shell in our tests, it told rightly whether a magnet has a net moment or is an antiferromagnet in 4 of 7, gave moments to 7 of 18 that have no magnetic order, and made weak magnets' moments several times too large. Its competing phases and elements may have used any of our builds. Put on one zero, their energies agreed within 0.13 meV per atom in nine of ten, but about one magnetic run in fifty ended in another state."}, "notes": ["The moments are spins alone, and a site's is that within a sphere whose radius is about 0.4 of its atom's shortest bond.", "A label such as Rh1 counts that element's sites, in the structure's order.", "The values with spin–orbit coupling rest on a further run, with no atom moved and the spins started along c. All the others leave it out.", "The polarisation is averaged over about 0.1 eV.", "The magnetic orders were compared without spin–orbit coupling, which is strong on Rh, and can change which is lowest."], "caution": "Some of these results are doubtful; see the notes after them.", "structure": {"origin_choice": 2, "cell": {"a": 4.531, "b": 4.666, "c": 9.78}, "sites": [["Mg", "2a", 0.25, 0.25, 0.1652], ["Rh", "2b", 0.25, 0.75, 0.0037], ["Rh", "2b", 0.25, 0.75, 0.3286], ["Bi", "2a", 0.25, 0.25, 0.484], ["Bi", "2a", 0.25, 0.25, 0.8335]], "relaxed_in": "r²SCAN", "starting_structure": "a calculated one from the Alexandria database"}, "values": {"magnetic_order": "ferromagnetic", "kind_of_order_is_decided_in_this_method": false, "net_moment_μB_per_formula_unit": 0.36, "magnetisation_T": 0.04, "site_moments_μB": {"Rh1": 0.3}, "spin_polarisation_at_fermi_level_percent": 4, "with_spin_orbit": {"sizes_of_spin_moments_μB": {"Rh": {"from": 0.02, "to": 0.25}}, "net_spin_moment_μB_per_formula_unit": 0.28}, "without_it_on_the_same_k_points": {"sizes_of_spin_moments_μB": {"Rh": {"from": 0.02, "to": 0.26}}, "net_spin_moment_μB_per_formula_unit": 0.29}, "list_of_orders": [{"order": "spins opposed in all of the Rh1–Rh1 pairs at 9.78 Å", "energy_meV_per_magnetic_atom": -0.3}, {"order": "parallel spins", "energy_meV_per_magnetic_atom": 0}, {"order": "no moments", "energy_meV_per_magnetic_atom": 8.9}]}, "ground_state": {"method": "r²SCAN", "program": "dft", "energy_above_hull_meV_per_atom": 92}, "notes_on_the_results": {"notes": ["By their coarse meshes of k-points, the list's energies can be several meV off.", "The magnetic order is undecided, since the lowest states are too close to rank with confidence. One of them has opposed spins and no net moment, and the values are for another. DFT often gives a metal weak moments that the real one lacks, so this one's may not be real.", "This is the lowest state found from 11 collinear starts. The list's distances and energies, per magnetic atom, are from rougher runs with fewer k-points, on the structure relaxed from parallel spins. With the two compared states relaxed and with the full k-points, the best other state lies 0.6 meV per magnetic atom higher. The atoms that count as magnetic here are half of the Rh."]}}